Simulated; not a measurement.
{"formula": "InTaO4", "space_group": "P2/c", "property": "point defect", "of": {"defect": "Ho on In's site"}, "method": {"name": "r²SCAN supercell at one k-point, searched from several starting structures in PBEsol, corrected for its size, and set against HSE06's band edges, with the 4f electrons of Ho held in the core, as many as Ho³⁺ has", "program": "VASP 6.6.1, with our DFT code for the band edges and the permittivity, and pydefect 0.10.1 for the correction", "known_error": "This sort of defect wasn't checked systematically, but donors' levels deeper than 0.1 eV were 0.4 eV from measured ones on average, and anion vacancies' 0.6 eV; any level at which the 4f shell of Ho gains or loses an electron is missing, and so is any charge that needs one; formation energies were 0.5 eV off for Schottky and Frenkel pairs, nearly all in halides, and a like calculation of neutral oxygen vacancies was 0.8 eV off."}, "notes": ["Charges from +2 to −2 were calculated, in a supercell of 96 atoms whose images lie 11.3 Å apart. There, at one mean-value k-point, away from Γ, VASP relaxed 14 defect structures with PBEsol, and then, with r²SCAN, the best at each charge that the defect held. A relaxation stops, often at its first step in the second functional, once it is predicted to gain under 4 meV more in the first or 8 meV in the second, and that gain is counted. One that runs out of steps may have up to 50 meV left. The size correction (after Kumagai and Oba) uses a static permittivity of 15 to 21 by axis.", "The 4f electrons of Ho are held in the core, so any band edge, level or trapping that they would bring is left out.", "O₂ is taken as no richer than at 1000 K and 1 bar, and all else is at 0 K.", "An electron that might trap itself beside it wasn't sought. Only the nearest neighbours are listed, so longer bonds may be left out. In such a compound of Ta, HSE06's gap may be too wide as well as too narrow, and the levels' depths err with it. The edges' error also passes into the formation energies of charged states, and of those with a shallow or localised carrier.", "The remaining notes are on the crystal's structure and ground state.", "In a wide-gap oxide of Ti, V, Nb, Ta, Mo or W, the gap in r²SCAN is typically 0 to 15% below the measured edge of absorption, by our tests."], "caution": "Some of these results are doubtful; see the notes after them.", "structure": {"cell": {"a": 4.842, "b": 5.799, "c": 5.168, "beta": 91.31}, "sites": [["In", "2e", 0, 0.1771, 0.25], ["Ta", "2f", 0.5, 0.6732, 0.25], ["O", "4g", 0.2404, 0.1202, 0.5993], ["O", "4g", 0.2856, 0.397, 0.0633]], "relaxed_in": "r²SCAN", "starting_structure": "a measured one from the Crystallography Open Database"}, "values": {"host_band_gap_eV": 5.3, "stable_charges": [0], "transition_levels": [], "formation_energy_with_fermi_level_at_valence_band_top_eV": {"0": 0.3}, "formation_energy_with_fermi_level_in_mid_gap_eV": 0.3, "growth_for_these_energies": {"favours_the_defect": "most", "chemical_potentials_from_elements_at_0_K_eV": {"Ho": -8.74, "In": -2.98}, "in_equilibrium_with": ["solid HoTaO₄ from the Materials Project"]}}, "ground_state": {"method": "r²SCAN", "program": "our DFT code", "energy_above_hull_meV_per_atom": 0, "magnetic_order": "none"}, "notes_on_the_results": {"notes": ["Aligned by the mean electrostatic potential, HSE06's valence-band top lies 0.74 eV below r²SCAN's, and its conduction-band bottom 0.31 eV above r²SCAN's, whose gap is 4.25 eV with the supercell's settings. These values leave out spin–orbit coupling, which hardly changes the ground state's gap. Unless it is said below, a deep level stays put while those edges move, so its depth changes by that edge's shift.", "At a charge of 0, it has 6 O at 2.17 to 2.32 Å, where In had 6 O at 2.13 to 2.23 Å. At a charge of +1 the defect has the localised hole. 74% of its orbital is on one O, with 7% on another O nearby. The first O's bond to Ta, of 1.88 Å, lengthens by 0.21 Å, its bond to In, of 2.15 Å, lengthens by 0.05 Å, and its bond to Ho, of 2.32 Å, lengthens by 0.09 Å.", "At a charge of +2 it or the atoms near it can rearrange, but the best such structure that was found misses being stable by 0.42 eV where it comes nearest: it has 6 O at 2.16 to 2.48 Å, where In had 6 O at 2.13 to 2.23 Å.", "The following capture's numbers are only for information, and aren't settled, since the energy of one of its two charges isn't. At a charge of +1 the defect can capture an electron from the conduction-band bottom, which frees 4.68 eV. The atoms then move, by 3.8 amu^½ Å in mass-weighted distance, and give 1.26 eV to phonons, so the emission peaks at 3.41 eV. Of that relaxation, 0.28 eV is the correction for the cell's size, mostly for the ions' polarisation beyond it. The motion and its forces are only those within the cell. By the forces that set off that motion, the phonons' mean energy is 50 meV, and so the Huang–Rhys factor is 25. That makes the band 0.59 eV wide at half its height in the cold, and 0.68 eV at 300 K. The two states' parabolas cross 2.3 eV up, which is the classical barrier to capture without light. Any error in HSE06's gap passes into these energies.", "A hole traps itself beside it by 0.62 eV, and in the perfect crystal by 0.60 eV, so the defect hardly binds it, and the energy and levels at a charge of +1 aren't counted.", "These numbers aren't settled, and are only for information. With the Fermi level at the valence-band top, the formation energy came out at 0.10 eV at a charge of +2 and −0.32 eV at +1. A localised carrier's energy is from an orbital of the distorted cell without it, and moves with its band edge from r²SCAN to HSE06. Counted from the valence-band top, the runs put the level (+1/0) at 0.62 eV."]}, "run_times": {"this_property": ["Our DFT code, r²SCAN single point (12 atoms, 72 k-points): 6 s on 4 vCPUs (AMD EPYC 9R45).", "Our DFT code, HSE06 single point with band energies (12 atoms, 36 k-points, bands at 8 k-points): 49 s on 16 vCPUs (AMD EPYC).", "Our DFT code, r²SCAN single point with band energies (12 atoms, 128 k-points, bands at 4 k-points): 11 s on 4 vCPUs (AMD EPYC).", "Our DFT code, r²SCAN DFPT Γ-point phonons, permittivity and Born charges with their ground state (12 atoms, 72 k-points, further k-points of its own for the field's response): 18 s on 16 vCPUs (AMD EPYC).", "pydefect, finite-size charge corrections, 19 runs: 2 to 3 s each on 4 vCPUs (AMD EPYC), summing to 47 s.", "Its runs, timed or not, include those on the perfect crystal, and any on an element, but not those behind its hull of competing phases."]}}